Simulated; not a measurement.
{"formula": "Tl2GeSe3", "space_group": "P-1", "property": "refractive index and optical absorption", "method": {"name": "r²SCAN+rVV10 by independent particles, moved to HSE06's gap, without excitons, local fields, phonons or spin–orbit coupling", "program": "dft", "known_error": "In our tests on 54 crystals with direct gaps over 1.2 eV, it missed the refractive index measured below the gap by 3% on average, while Abbe numbers were about a quarter too high, and absorption near the edge was often only half the measured."}, "notes": ["If p, d or f levels of Tl form a band edge, spin–orbit coupling mixes them, which can brighten a weak or forbidden transition, though not one that parity forbids, and can shrink the spread between polarisations.", "The onsets share the error of HSE06's gap. In our tests on 150 semiconductors to which it gave 1 to 4 eV, HSE06 missed the measured gap by 0.3 eV on average, and was up to about 1 eV too narrow in ionic ones.", "Coordinates of k are in the reciprocal axes of the conventional cell.", "The remaining notes are on the crystal's structure and ground state.", "The gap in r²SCAN+rVV10 is typically 20 to 30% too narrow, by our tests."], "caution": "Some of these results are doubtful; see the notes after them.", "structure": {"cell": {"a": 6.893, "b": 6.885, "c": 8.728, "alpha": 91.09, "beta": 110.97, "gamma": 113.61}, "sites": [["Tl", "2i", 0.1126, 0.4422, 0.3322], ["Tl", "2i", 0.2503, 0.1778, 0.8938], ["Ge", "2i", 0.4318, 0.0483, 0.3126], ["Se", "2i", 0.2245, 0.9656, 0.4932], ["Se", "2i", 0.2357, 0.7755, 0.0794], ["Se", "2i", 0.4842, 0.6025, 0.7353]], "relaxed_in": "r²SCAN+rVV10", "starting_structure": "a calculated one from the Materials Project"}, "values": {"refractive_index_at_long_wavelengths": 2.92, "electronic_permittivity": 8.54, "refractive_index_at_589_nm": 3.54, "refractive_index_at_589_nm_by_polarisation": {"at 37° from a": 3.3, "at 56° from b": 3.53, "at 37° from c": 3.78}, "birefringence_at_long_wavelengths": 0.276, "birefringence_at_589_nm": 0.473, "abbe_number": null, "onset_of_direct_absorption_at_1_per_μm_eV": 1.9, "onset_above_band_gap_eV": 0.3, "onset_of_direct_absorption_at_10_per_μm_eV": 2.27, "direct_absorption_at_589_nm_per_μm": 5.0, "efficiency_of_an_ideal_solar_cell_0.5_μm_thick_by_direct_absorption_percent": 20.9}, "ground_state": {"method": "r²SCAN+rVV10", "program": "dft", "energy_above_hull_meV_per_atom": 0, "magnetic_order": "none"}, "notes_on_the_results": {"notes": ["Every transition is moved up by 0.37 eV, which makes the least direct gap 1.78 eV, as in HSE06. The band gap in HSE06 is 1.60 eV, and without phonons nothing is absorbed between the two.", "The transition across r²SCAN+rVV10's least direct gap, at a point near k = (−0.54, 0.45, 0.02), is weak: its Kane energy 2|p|²/m is 0.15 eV, as a mean over polarisations. The first transition at that point whose mean Kane energy is 1 eV or more lies 1.24 eV higher.", "Some polarisation reaches 1 per μm at 1.86 eV, and at 2.09 eV all of them do, a spread of 0.23 eV. The first polarisation lies at 31° from c and the last at 30° from b, 50° apart.", "Up to 9 eV, the mean ε₂, smoothed, has a peak of 12 at 5.1 eV.", "Light of 589 nm lies above the direct gap, so the index there is the real part of a complex one, which we haven't tested and which can change fast with the wavelength. The mean index rises by 0.1378 from 656 to 486 nm, for an Abbe number of 18.4, which doesn't count, since the crystal absorbs at or near those wavelengths.", "Sunlight (AM1.5G) offers 25.6 mA/cm² above the band gap of 1.60 eV, of which a film 500 nm thick on a mirror, with no reflection at its front, absorbs 17.6 by direct transitions. With only the radiative loss of a perfect absorber with that gap, a film's efficiency would be 20.9%.", "Spin–orbit coupling, which is left out, narrows the least direct gap by 0.10 eV, and may move the onsets by as much."]}, "run_times": {"this_property": ["HSE06 single point with band energies (12 atoms, 48 k-points, bands at 9 k-points): 27 s on 32 vCPUs (AMD EPYC).", "r²SCAN+rVV10 single point with independent-particle optics (12 atoms, 48 k-points, 62 empty bands): 17 min on 4 vCPUs (AMD EPYC).", "r²SCAN+rVV10 single point with independent-particle optics (12 atoms, 48 k-points, 1 k-point for the optics, 20 empty bands): 21 s on 16 vCPUs (AMD EPYC).", "Together these used 87 vCPU-minutes."]}}